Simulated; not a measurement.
{"material": "amorphous Hf₀.₅Ti₀.₅O₁.₇₁N₀.₁₉ on Ga₂AsSb", "family": "amorphous insulators on silicon, germanium and other cubic channels", "design": {"channel": "Ga2AsSb", "host": "Ti", "guest": "Hf", "share": 0.5, "nitrogen": 0.1}, "what": "one cell of amorphous Hf₀.₅Ti₀.₅O₁.₇₁N₀.₁₉", "formula": "Hf17Ti17N6O59", "method": "Quenched from the melt with the learned potential PET-MAD, which also gave the vibrations, and relaxed with its cell in r²SCAN (our DFT code). The gap with vibrations is from one snapshot, so its difference from the gap at rest is noisy. A gap is at Γ. It passes over one filled level for every 20 anions, and up to as many empty ones that are spread over fewer than ten atoms. The optical permittivity is from r²SCAN in VASP.", "check_against_measurements": {"summary": "This method failed its check, against internal photoemission from one group on 12 channels and photoemission from seven groups on silicon. Between channels, a change in the insulator's conduction edge over the channel's valence edge was 0.68 eV off (root mean square), where 0.5 was allowed and predicting no change gives 0.70. A change of insulator was 0.69 eV off for electrons, against 0.64, and 0.87 for holes, against 0.92. Without silica, both were about twice as far off as predicting no change. Against internal photoemission, the conduction edges of insulators other than silica lay 0.5 eV too low on silicon, on average, and 0.5 eV too high on germanium. Barriers for holes were 0.7 eV too high on average, and Al₂O₃'s and HfO₂'s on silicon 0.9 to 2.3 eV too high. Nine of the alloy channels weren't compared, SiGe among them. The channel's gap, which the barrier for electrons subtracts, is unchecked, as are the density, the permittivity and the bonds.", "properties": {}}, "caveats": ["By our own rule, a cell is partly crystallised if its cations' strongest Bragg peak is over half a perfect crystal's. Glassy ones have 0.15 to 0.4 of it, and some lie between.", "The hybrid's gaps of these glasses can miss those of real films by about 2 eV either way. Silica's is 9.9 eV against a measured 8.9 (Afanas'ev and Stesmans, 2000)."], "quench_ps": 14.1, "partly_crystallised": false, "density_g_cm3": 6.365, "optical_permittivity_zz": 4.812, "gap_ev": {"r2scan": 3.136, "hse06": 4.234, "dielectric_dependent_pbe0": 4.62, "dielectric_dependent_pbe0_with_vibrations": 4.22}, "cations": {"Hf": {"anions_around": 6.529, "median_bond_angstrom": 2.12}, "Ti": {"anions_around": 5.471, "median_bond_angstrom": 1.938}}, "largest_force_left_ev_angstrom": 0.021, "structure_from_learned_potential": {"lattice_angstrom": [[10.835, 0.0, 0.0], [0.0, 10.835, 0.0], [0.0, 0.0, 10.835]], "sites_fractional": [["Hf", 0.3281, 0.8733, 0.5748], ["Hf", 0.3131, 0.6649, 0.8292], ["Hf", 0.7892, 0.4428, 0.7498], ["Ti", 0.5535, 0.6958, 0.6837], ["Ti", 0.8763, 0.8246, 0.2842], ["O", 0.3508, 0.352, 0.1849], ["O", 0.9801, 0.5592, 0.0763], ["Hf", 0.7239, 0.0581, 0.3985], ["O", 0.2272, 0.8244, 0.7225], ["O", 0.2793, 0.305, 0.5524], ["O", 0.6591, 0.3103, 0.7979], ["O", 0.7126, 0.7917, 0.6951], ["O", 0.6133, 0.5386, 0.7488], ["Hf", 0.2853, 0.2446, 0.8606], ["O", 0.2556, 0.7927, 0.4367], ["O", 0.2229, 0.7265, 0.1668], ["O", 0.37, 0.2101, 0.3669], ["O", 0.9717, 0.7952, 0.6118], ["Ti", 0.3836, 0.7256, 0.0988], ["O", 0.6913, 0.9089, 0.2907], ["O", 0.9009, 0.2881, 0.6521], ["O", 0.9652, 0.5168, 0.4035], ["Hf", 0.0555, 0.7369, 0.0851], ["O", 0.7968, 0.471, 0.2688], ["Ti", 0.344, 0.159, 0.2013], ["N", 0.3253, 0.4664, 0.7745], ["Ti", 0.9798, 0.4769, 0.227], ["Ti", 0.5206, 0.5037, 0.3414], ["O", 0.1527, 0.4905, 0.2592], ["O", 0.7972, 0.9985, 0.5761], ["O", 0.7272, 0.0171, 0.0429], ["O", 0.8809, 0.8291, 0.1116], ["O", 0.4824, 0.4045, 0.5962], ["O", 0.6125, 0.1379, 0.2646], ["N", 0.3887, 0.5917, 0.9989], ["Ti", 0.0101, 0.4295, 0.5491], ["Ti", 0.9615, 0.2121, 0.787], ["O", 0.361, 0.4936, 0.4054], ["O", 0.826, 0.4974, 0.577], ["O", 0.4305, 0.2301, 0.7343], ["Ti", 0.8751, 0.752, 0.7505], ["O", 0.9404, 0.8701, 0.8536], ["O", 0.8334, 0.1117, 0.8557], ["O", 0.5072, 0.0862, 0.0061], ["Hf", 0.146, 0.9396, 0.8518], ["Hf", 0.4523, 0.2218, 0.5379], ["Ti", 0.4988, 0.3955, 0.77], ["O", 0.2646, 0.1688, 0.0405], ["Ti", 0.0981, 0.2161, 0.0708], ["O", 0.8237, 0.208, 0.3515], ["O", 0.0475, 0.0373, 0.6964], ["Hf", 0.6967, 0.3112, 0.2369], ["O", 0.2997, 0.8284, 0.9535], ["O", 0.5166, 0.8555, 0.5773], ["O", 0.5898, 0.0153, 0.7904], ["O", 0.0887, 0.9076, 0.0244], ["O", 0.9894, 0.32, 0.1825], ["Ti", 0.1611, 0.1541, 0.5771], ["Ti", 0.4376, 0.4415, 0.0738], ["O", 0.7048, 0.2734, 0.0612], ["N", 0.092, 0.0385, 0.4687], ["N", 0.4833, 0.7679, 0.8101], ["O", 0.3997, 0.0079, 0.2167], ["O", 0.2992, 0.0461, 0.8406], ["O", 0.1353, 0.6578, 0.9122], ["Hf", 0.2314, 0.3498, 0.366], ["Ti", 0.7914, 0.5612, 0.421], ["Hf", 0.0045, 0.1456, 0.3319], ["O", 0.5778, 0.3474, 0.3835], ["O", 0.321, 0.0629, 0.572], ["O", 0.5138, 0.8388, 0.0598], ["O", 0.3798, 0.6517, 0.6285], ["O", 0.1419, 0.3507, 0.9646], ["N", 0.8735, 0.5995, 0.8239], ["O", 0.0557, 0.4781, 0.7052], ["O", 0.0212, 0.735, 0.2732], ["O", 0.1733, 0.1915, 0.2448], ["O", 0.0553, 0.115, 0.9285], ["Hf", 0.6628, 0.1661, 0.9241], ["Hf", 0.5826, 0.9824, 0.1585], ["Hf", 0.0349, 0.5003, 0.8879], ["Ti", 0.9701, 0.9543, 0.5623], ["O", 0.4498, 0.3364, 0.9422], ["O", 0.9092, 0.3504, 0.8776], ["O", 0.6173, 0.5895, 0.4403], ["O", 0.5891, 0.0875, 0.5311], ["N", 0.0703, 0.2817, 0.4593], ["O", 0.1713, 0.5134, 0.5029], ["Hf", 0.4462, 0.9362, 0.9043], ["Hf", 0.9075, 0.9945, 0.0033], ["O", 0.4206, 0.6502, 0.2537], ["Hf", 0.2439, 0.6425, 0.3358], ["O", 0.902, 0.974, 0.3673], ["Ti", 0.6424, 0.953, 0.6477], ["Ti", 0.3176, 0.4837, 0.6019], ["O", 0.1409, 0.2381, 0.7395], ["O", 0.9755, 0.0947, 0.1473], ["O", 0.8119, 0.7216, 0.3972], ["O", 0.5749, 0.4623, 0.1746]]}, "structure_after_r2scan": {"lattice_angstrom": [[11.024, 0.301, 0.114], [0.301, 10.537, 0.116], [0.114, 0.116, 10.963]], "sites_fractional": [["Hf", 0.3222, 0.8706, 0.5706], ["Hf", 0.321, 0.6628, 0.8371], ["Hf", 0.7888, 0.4435, 0.7465], ["Ti", 0.5487, 0.6946, 0.6705], ["Ti", 0.8938, 0.8267, 0.2886], ["O", 0.3832, 0.3317, 0.1566], ["O", 0.9815, 0.564, 0.0725], ["Hf", 0.7303, 0.0568, 0.3988], ["O", 0.2292, 0.843, 0.7286], ["O", 0.2756, 0.312, 0.5554], ["O", 0.6629, 0.3085, 0.7926], ["O", 0.701, 0.784, 0.6745], ["O", 0.6125, 0.5328, 0.7295], ["Hf", 0.2947, 0.2527, 0.8647], ["O", 0.2466, 0.7974, 0.4354], ["O", 0.2293, 0.722, 0.1537], ["O", 0.364, 0.2198, 0.3621], ["O", 0.9687, 0.793, 0.6302], ["Ti", 0.397, 0.7152, 0.0991], ["O", 0.7109, 0.9085, 0.2901], ["O", 0.9034, 0.2918, 0.6561], ["O", 0.9603, 0.5107, 0.3951], ["Hf", 0.0681, 0.7318, 0.0742], ["O", 0.7963, 0.4715, 0.2675], ["Ti", 0.3434, 0.1595, 0.1998], ["N", 0.3253, 0.4611, 0.7755], ["Ti", 0.9757, 0.4782, 0.2229], ["Ti", 0.5087, 0.524, 0.351], ["O", 0.1486, 0.4871, 0.25], ["O", 0.7903, 0.9963, 0.5788], ["O", 0.7324, 0.0437, 0.0595], ["O", 0.8992, 0.8333, 0.1193], ["O", 0.4692, 0.4197, 0.5855], ["O", 0.6183, 0.1388, 0.2676], ["N", 0.4137, 0.5754, 0.0004], ["Ti", 0.0102, 0.4368, 0.5488], ["Ti", 0.9489, 0.2045, 0.7935], ["O", 0.3469, 0.4969, 0.3995], ["O", 0.8331, 0.5094, 0.5774], ["O", 0.4417, 0.2289, 0.7152], ["Ti", 0.8525, 0.7543, 0.7552], ["O", 0.8568, 0.8653, 0.873], ["O", 0.8215, 0.1224, 0.8622], ["O", 0.5101, 0.0773, 0.0148], ["Hf", 0.1605, 0.9818, 0.8359], ["Hf", 0.4531, 0.2316, 0.5223], ["Ti", 0.5025, 0.3867, 0.7526], ["O", 0.2591, 0.1579, 0.0428], ["Ti", 0.0962, 0.2088, 0.077], ["O", 0.8256, 0.2084, 0.3496], ["O", 0.0118, 0.0266, 0.7213], ["Hf", 0.6859, 0.3185, 0.2462], ["O", 0.3187, 0.8184, 0.9632], ["O", 0.5075, 0.8614, 0.5736], ["O", 0.5956, 0.0133, 0.795], ["O", 0.0762, 0.8896, 0.9697], ["O", 0.9861, 0.3164, 0.1788], ["Ti", 0.1683, 0.1598, 0.5759], ["Ti", 0.4842, 0.418, 0.0632], ["O", 0.6489, 0.3057, 0.0634], ["N", 0.09, 0.0388, 0.4884], ["N", 0.4876, 0.7605, 0.8053], ["O", 0.4131, 0.0075, 0.2278], ["O", 0.3266, 0.0504, 0.8503], ["O", 0.1449, 0.6434, 0.9124], ["Hf", 0.2216, 0.3563, 0.3689], ["Ti", 0.7891, 0.5623, 0.4196], ["Hf", 0.0085, 0.1428, 0.3369], ["O", 0.5728, 0.3468, 0.3915], ["O", 0.3223, 0.0648, 0.5642], ["O", 0.5285, 0.8285, 0.0689], ["O", 0.3686, 0.6589, 0.631], ["O", 0.1424, 0.3438, 0.9541], ["N", 0.8699, 0.5948, 0.8226], ["O", 0.0698, 0.4638, 0.7044], ["O", 0.04, 0.7298, 0.275], ["O", 0.1746, 0.1975, 0.2494], ["O", 0.0384, 0.1227, 0.9377], ["Hf", 0.6462, 0.1729, 0.9299], ["Hf", 0.5899, 0.9784, 0.1652], ["Hf", 0.0328, 0.4984, 0.8816], ["Ti", 0.9627, 0.9545, 0.5785], ["O", 0.4637, 0.3139, 0.9228], ["O", 0.9066, 0.3525, 0.8795], ["O", 0.616, 0.5975, 0.4432], ["O", 0.5884, 0.0899, 0.5246], ["N", 0.0711, 0.2852, 0.4617], ["O", 0.1583, 0.526, 0.497], ["Hf", 0.4611, 0.9246, 0.9114], ["Hf", 0.9028, 0.9927, 0.9987], ["O", 0.4145, 0.6667, 0.2667], ["Hf", 0.2263, 0.6536, 0.3304], ["O", 0.9127, 0.9713, 0.3795], ["Ti", 0.6327, 0.9554, 0.6453], ["Ti", 0.3032, 0.4898, 0.6045], ["O", 0.1591, 0.1887, 0.7482], ["O", 0.9991, 0.0769, 0.1565], ["O", 0.8221, 0.7218, 0.3964], ["O", 0.5728, 0.4824, 0.198]]}, "run_times": ["r²SCAN and HSE06 on the channel's crystal in our DFT code (8 atoms): 91 s on 16 vCPUs (AMD EPYC).", "melt, quench and vibrations of the glass with PET-MAD, 6 runs (99 atoms): 1,106 to 1,254 s each on 4 vCPUs (Intel Xeon).", "r²SCAN relaxation of the glass in our DFT code, 6 runs (99 atoms): 275 to 883 s each on 16 vCPUs (AMD EPYC, Intel Xeon).", "levels of the glass in our DFT code, once with HSE06 and twice with dielectric-dependent PBE0, 6 runs (99 atoms): 352 to 771 s each on 16 vCPUs (AMD EPYC).", "melt and quench of the insulator on the channel with PET-MAD, 10 runs (239 atoms): 547 to 1,084 s each on 16 vCPUs (AMD EPYC, Intel Xeon).", "r²SCAN relaxation of the stack in our DFT code, 10 runs (239 atoms): 339 to 561 s each on 16 vCPUs (AMD EPYC, Intel Xeon)."]}